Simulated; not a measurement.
{"formula": "HfC", "space_group": "Fm-3m", "property": "band gap", "method": {"name": "HSE06, without phonons or spin–orbit coupling", "program": "dft", "known_error": "In our tests HSE06 closed several narrow gaps, of up to 0.3 eV, and an optical one of 0.75 eV. A zero can also be false where the real crystal has a lower symmetry."}, "values": {"band_gap_eV": 0.0}, "structure": {"cell": {"a": 4.641}, "sites": [["Hf", "4a", 0, 0, 0], ["C", "4b", 0.5, 0.5, 0.5]], "relaxed_in": "r²SCAN", "starting_structure": "a calculated one from the Materials Project"}, "ground_state": {"method": "r²SCAN", "program": "dft", "energy_above_hull_meV_per_atom": 0, "band_gap_eV": 0.0, "band_gap_with_spin_orbit_eV": 0.0, "magnetic_order": "none"}, "run_times": {"this_property": ["HSE06 single point with band energies (2 atoms, 8×8×8 k-mesh, bands at 4 k-points): 11 s on 16 vCPUs (AMD EPYC)."]}}